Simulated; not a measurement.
{"formula": "C7H17EuO11", "space_group": "P-1", "property": "band gap and magnetic moments under pressure", "method": {"name": "r²SCAN+rVV10, from cells of slightly less and more volume with the shape and atoms relaxed, at 0 K", "program": "dft", "known_error": "In our tests of r²SCAN on nine mostly stiff crystals without moments, the gap's dE/d ln V was on average 1.0 eV from the measured one and its dE/dP 7 meV per GPa, though a soft crystal's error per GPa can be many times that, and those tests say nothing of a magnet's slopes."}, "notes": ["Its molecules, chains or layers are only weakly bound to one another, so the modulus, and any slope per GPa, is rough.", "The remaining notes are on the crystal's structure and ground state.", "r²SCAN puts Eu's filled 4f levels too high, which narrows the gap of a compound of divalent Eu or closes it, and its volume can be 5% too small. It also binds trivalent Eu too weakly, by about 0.6 eV for each Eu atom beyond its usual error, in our test against measurement.", "Beside the open 4f shell of trivalent Ce, Eu or Yb, the gap in r²SCAN+rVV10 usually opens at the 4f levels, and was 4 to 8 times too narrow in our tests on five oxides.", "r²SCAN+rVV10 can choose the wrong magnetic order, or give one to a crystal that really has none."], "caution": "Some of these results are doubtful; see the notes after them.", "structure": {"cell": {"a": 8.046, "b": 8.876, "c": 9.813, "alpha": 86.13, "beta": 72.54, "gamma": 67.62}, "sites": [["Eu", "2i", 0.0689, 0.2869, 0.0979], ["H", "2i", 0.0816, 0.5178, 0.619], ["H", "2i", 0.0936, 0.3444, 0.4095], ["H", "2i", 0.0681, 0.795, 0.448], ["H", "2i", 0.1533, 0.955, 0.4098], ["H", "2i", 0.2046, 0.9333, 0.9886], ["H", "2i", 0.2107, 0.2233, 0.587], ["H", "2i", 0.224, 0.5444, 0.2838], ["H", "2i", 0.244, 0.0401, 0.8597], ["H", "2i", 0.3451, 0.2954, 0.4716], ["H", "2i", 0.3379, 0.8314, 0.1645], ["H", "2i", 0.3564, 0.8523, 0.6766], ["H", "2i", 0.3836, 0.6708, 0.709], ["H", "2i", 0.413, 0.5271, 0.1318], ["H", "2i", 0.4089, 0.2239, 0.2237], ["H", "2i", 0.4329, 0.6107, 0.4052], ["H", "2i", 0.4824, 0.1002, 0.0984], ["H", "2i", 0.4647, 0.7981, 0.3711], ["C", "2i", 0.039, 0.0302, 0.7], ["C", "2i", 0.1171, 0.8679, 0.363], ["C", "2i", 0.1509, 0.6539, 0.1011], ["C", "2i", 0.2757, 0.6134, 0.1961], ["C", "2i", 0.298, 0.7581, 0.2529], ["C", "2i", 0.3547, 0.3865, 0.7912], ["C", "2i", 0.4579, 0.6946, 0.3219], ["O", "2i", 0.0119, 0.3726, 0.3469], ["O", "2i", 0.0185, 0.9117, 0.77], ["O", "2i", 0.0738, 0.5568, 0.0896], ["O", "2i", 0.1248, 0.7798, 0.0298], ["O", "2i", 0.1853, 0.0626, 0.6791], ["O", "2i", 0.2153, 0.3206, 0.5324], ["O", "2i", 0.2576, 0.0176, 0.9556], ["O", "2i", 0.263, 0.5381, 0.7878], ["O", "2i", 0.306, 0.2949, 0.8841], ["O", "2i", 0.3647, 0.1774, 0.1604], ["O", "2i", 0.4528, 0.7433, 0.6746]], "relaxed_in": "r²SCAN+rVV10", "starting_structure": "a measured one from the Crystallography Open Database"}, "values": {"gap_slope_with_pressure_meV_per_GPa": 32.3, "gap_slope_with_log_volume_eV": -0.94, "least_direct_gap_slope_with_log_volume_eV": -0.81, "log_moment_slope_with_log_volume": 0.11, "hydrostatic_bulk_modulus_GPa": 29.1}, "ground_state": {"method": "r²SCAN+rVV10", "program": "dft", "energy_above_hull_meV_per_atom": 60, "band_gap_eV": 0.68, "magnetic_order": "ferromagnetic", "kind_of_order_is_decided_in_this_method": false}, "notes_on_the_results": {"notes": ["With 2% less and more volume (steps of 0.02 in ln V), and the shape and atoms relaxed, in the same magnetic order, the pressure changes by +0.63 and −0.54 GPa, which is a bulk modulus of 29.1 GPa. Each 1% of volume changes a by 0.12%, b by 0.15% and c by 0.66%, and the angles too.", "The r²SCAN+rVV10 gap changes by +17 meV when squeezed and by −21 meV when stretched, so dE/d ln V is −0.94 eV and dE/dP is 32.3 meV per GPa.", "The least direct gap changes by +16 meV when squeezed and by −16 meV when stretched, so its dE/d ln V is −0.81 eV and its dE/dP is 27.8 meV per GPa.", "The integral of the spin density's size, which is 0.18 μB per atom, changes by −0.22% when squeezed and by +0.22% when stretched, so d ln m/d ln V is 0.11. The net moment doesn't change.", "A slope of under 1 eV in the volume is within the method's error, so even its sign is unsure.", "The remaining notes are on the crystal's structure and ground state.", "Its Eu has a moment of about 6 μB, which marks it as trivalent, or nearly so. The real trivalent ion has no moment in its ground state, since its orbital moment, which is left out here, cancels its spin. r²SCAN+rVV10 also puts its one empty majority-spin 4f level at or just above the Fermi level, which closes any real gap or makes it far too narrow.", "The magnetic order is undecided, since the lowest states are too close to rank with confidence."]}, "run_times": {"this_property": ["r²SCAN+rVV10 relaxation in a fixed cell, 9 runs (72 atoms, 75 k-points, spin-polarised): from 92 s (1 step) to 5.6 min (8 steps) on 16 vCPUs (AMD EPYC), summing to 38 min.", "r²SCAN+rVV10 single point with band energies, 3 runs (72 atoms, 75 k-points, spin-polarised): from 97 s to 2.1 min (both of those: bands at 68 k-points) on 16 vCPUs (AMD EPYC), summing to 5.5 min.", "Together these used 12 vCPU-hours."]}}